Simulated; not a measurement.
{"formula": "Ba4AgP", "space_group": "P4/mmm", "property": "magnetic ground state among collinear orders", "method": {"name": "r²SCAN", "program": "dft", "known_error": "On metals with no moment on V to Ni or in an f shell in our tests, it told rightly whether a magnet has a net moment or is an antiferromagnet in 4 of 7, gave moments to 7 of 18 that have no magnetic order, and made weak magnets' moments several times too large. Its competing phases and elements may have used any of our builds. Put on one zero, their energies agreed within 0.13 meV per atom in nine of ten, but about one magnetic run in fifty ended in another state."}, "notes": ["The moments are spins alone, and a site's is that within a sphere whose radius is about 0.4 of its atom's shortest bond.", "The polarisation is averaged over about 0.1 eV, and is negative since it favours the spin of the negative moments.", "r²SCAN can give a metal moments that are too large, or that the real one lacks, and can choose the wrong order."], "caution": "Some of these results are doubtful; see the notes after them.", "values": {"magnetic_order": "ferrimagnetic", "kind_of_order_is_decided_in_this_method": true, "net_moment_μB_per_formula_unit": 0.02, "magnetisation_T": 0.001, "site_moments_μB": {"Ag": -0.1}, "spin_polarisation_at_fermi_level_percent": -45, "list_of_orders": [{"order": "parallel spins", "energy_meV_per_magnetic_atom": 0}, {"order": "no moments", "energy_meV_per_magnetic_atom": 26}]}, "structure": {"cell": {"a": 5.561, "c": 8.01}, "sites": [["Ba", "4i", 0, 0.5, 0.2664], ["Ag", "1a", 0, 0, 0], ["P", "1d", 0.5, 0.5, 0.5]], "relaxed_in": "r²SCAN", "starting_structure": "a calculated one from the Alexandria database"}, "ground_state": {"method": "r²SCAN", "program": "dft", "energy_above_hull_meV_per_atom": null}, "notes_on_the_results": {"notes": ["By their coarse meshes of k-points, the list's energies can be several meV off.", "The sites' moments are largely cancelled by an opposed spin that is spread over the other atoms and between them.", "This is the lowest state found from seven collinear starts. The list's distances and energies, per Ag, are from rougher runs with fewer k-points, on the structure relaxed from parallel spins. With the two compared states relaxed and with the full k-points, the best other state whose large spins aren't parallel lies 15.1 meV per Ag higher."]}}